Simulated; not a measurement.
{"material": "amorphous SiO₂/largely crystalline HfO₂ with an oxide layer of 75% Ge and 25% Ce", "family": "dipole layers between amorphous silica and largely crystalline hafnia", "design": {"dopant": "Ge", "codopant": "Ce", "share": 25}, "added_cations_1e14_per_cm2": {"Ce": 1.81, "Ge": 5.44}, "method": "Learned potentials made this structure. NEP89 quenched the two films, and PET-MAD relaxed them, and then, with every mass set to 25 u, melted the middle of the stack at 5000 K, held it at 3200 K for 4.5 ps, cooled it to 1400 K in 9 ps and then to 100 K, and relaxed it. r²SCAN at 500 eV (PAW, Γ point, dipole correction) then relaxed it for up to 12 steps, towards 0.12 eV/Å. Atoms tagged 0 stayed where the potentials put them, and those tagged 2 moved as one body. The undoped stacks' and crystalline oxides' values were calculated beforehand in the DFT code, with the same PAW files. A threshold shift is the vacuum step of a blank, which is the same stack with a layer of HfO₂, less this stack's.", "check_against_measurements": "This method missed its check: for six elements, differences between mean shifts were 0.32 V off, where 0.25 was allowed and predicting no change gives 0.44. That supports a large change's direction, and not its size. The other quantities are unchecked. No measured shift was compared for Ce. No measured shift was compared for Ge.", "limits": "There is no silicon channel, gate metal or fixed charge, and the layer was put at the interface by hand. The potentials have no explicit long-range electrostatics. PET-MAD's energies favour large dipoles more than r²SCAN's do, so it probably exaggerates differences between layers. The slab's free faces can set its gap. The melt's height is fixed by an assumed volume for each oxide, which the added thickness mostly repeats.", "note": "This is one small glass. Its step scatters from glass to glass by 0.6 to 1.2 V, depending on the layer, so only the mean of many is a prediction. A state's shares are as the DFT code divides it among the atoms, and another division would give other shares.", "zero_of_the_shifts": "The blank only adds HfO₂ to HfO₂, which should shift nothing, yet its vacuum step lies 0.26 ± 0.05 V from that of the stack with no layer, for an unknown cause. So the zero of these shifts is unsure by about that much, and those from the blank were mostly more negative than the measured ones.", "threshold_shift_of_all_cells_V": {"mean": -0.281, "standard_error": 0.07, "cells": 121, "mean_from_the_stack_with_no_layer": -0.006}, "r2SCAN": {"vacuum_step_hafnia_less_silica_eV": -2.309, "slab_gap_eV": 1.393, "highest_filled_state_shares": {"Si": 0.02, "O": 0.95, "Hf": 0.01, "Ge": 0.0, "Ce": 0.02}, "lowest_empty_state_shares": {"Si": 0.0, "O": 0.03, "Hf": 0.0, "Ge": 0.0, "Ce": 0.97}, "threshold_shift_V": 1.149, "largest_force_left_eV_per_angstrom": 0.118, "dopants": {"Ce": {"effective_coordination_number": 4.54, "oxygen_bond_angstrom": 2.244, "share_of_its_oxygens_on_Si": 0.4, "share_of_its_oxygens_on_Hf": 0.5}, "Ge": {"effective_coordination_number": 4.03, "oxygen_bond_angstrom": 1.762, "share_of_its_oxygens_on_Si": 0.14, "share_of_its_oxygens_on_Hf": 0.67}}, "Si_O_Si_bridges": 44, "oxygens_on_one_Si": 8, "O_O_bonds": 0}, "structure_from_the_learned_potentials": {"cell_angstrom": [10.5, 10.5, 30.0], "elements": "Si Si O O Si O Si O Si Si O O O O O O Si O O Si O O Si O O O O O Si O O O O Si O O Si Si O O Si O Si Si O O Si Si O O O O O O Si O O O O O O O Si O O Si O Si Si O O Si O O O O O O Hf O Hf O O O Hf O O O O O O O Hf O O Hf O O O Hf O Hf Hf Hf Hf O Hf O Hf Hf O Hf O O O O O Hf O O Hf Hf O O Hf Hf O O O O O O O O O Hf Hf O O O Hf O Hf Hf O Ge O O O Ge Ge O O Ge Ce O O O O Ge O O O O O Ge Ce O", "tags": "010100001110000111011110010011111110011000011100010101100011100111101110222111122111211111221222111121221221211221212112212121111211122211211112111111111111111111111111", "positions_angstrom": [[4.026, 0.804, 6.39], [9.134, 3.941, 10.989], [7.85, 9.579, 5.544], [7.921, 6.556, 10.048], [6.425, 9.243, 6.302], [7.815, 1.216, 8.758], [9.622, 6.257, 6.219], [5.628, 2.714, 9.037], [5.106, 6.996, 11.673], [2.922, 2.444, 11.131], [1.547, 5.448, 12.444], [0.784, 2.546, 5.699], [5.471, 4.987, 5.75], [0.204, 5.222, 5.519], [9.85, 6.064, 7.838], [5.562, 7.573, 10.17], [6.956, 2.146, 9.759], [1.933, 9.664, 9.453], [6.724, 6.075, 7.811], [6.463, 6.423, 9.374], [10.185, 4.34, 9.827], [3.588, 3.728, 10.411], [1.55, 4.032, 13.257], [9.876, 7.841, 5.872], [8.093, 5.905, 5.71], [4.76, 7.982, 12.9], [2.8, 4.302, 5.638], [1.184, 4.244, 7.712], [7.936, 6.485, 11.688], [6.446, 1.224, 10.971], [1.556, 6.041, 9.702], [2.268, 1.706, 9.839], [6.417, 3.111, 16.836], [4.718, 4.001, 9.314], [5.691, 5.112, 9.886], [3.598, 0.368, 7.924], [8.024, 10.09, 8.668], [2.19, 6.313, 11.218], [6.426, 6.198, 12.233], [4.524, 2.376, 6.234], [1.084, 0.961, 6.002], [5.212, 10.276, 5.918], [9.383, 9.387, 6.114], [8.857, 9.306, 11.524], [2.77, 3.628, 14.294], [4.098, 1.734, 12.02], [1.238, 4.073, 6.1], [2.177, 0.593, 8.712], [4.113, 4.438, 7.891], [5.629, 10.343, 13.055], [6.049, 7.687, 5.903], [3.783, 6.116, 11.397], [2.629, 0.649, 5.522], [7.979, 9.538, 10.172], [5.646, 1.296, 12.373], [6.734, 9.429, 7.904], [9.28, 9.691, 7.719], [1.032, 0.646, 7.59], [7.807, 3.431, 10.21], [1.713, 2.924, 12.07], [10.288, 9.041, 10.839], [10.432, 10.447, 5.421], [4.257, 4.004, 6.334], [9.097, 10.02, 15.569], [8.576, 4.567, 18.52], [1.362, 9.249, 10.89], [0.22, 3.992, 14.225], [0.467, 5.274, 8.732], [4.761, 9.262, 13.881], [8.42, 7.915, 12.267], [3.264, 9.778, 14.101], [6.55, 6.152, 6.217], [5.508, 9.843, 23.767], [7.973, 8.424, 22.425], [2.958, 9.967, 23.88], [3.912, 1.413, 15.9], [0.668, 8.826, 13.978], [0.164, 0.984, 21.802], [2.154, 3.106, 18.569], [10.481, 9.994, 23.923], [9.809, 1.42, 23.57], [4.924, 7.004, 21.18], [0.21, 8.292, 21.83], [1.079, 3.224, 20.297], [9.576, 4.758, 23.438], [1.527, 2.859, 16.636], [2.699, 6.461, 16.724], [9.921, 9.276, 18.191], [5.375, 1.511, 18.803], [0.227, 5.06, 21.816], [3.069, 6.624, 23.808], [7.997, 4.572, 22.254], [4.068, 0.936, 20.18], [0.573, 3.083, 23.717], [8.442, 6.45, 23.898], [6.729, 10.028, 22.197], [3.616, 3.003, 20.346], [4.372, 9.58, 18.543], [5.47, 4.676, 21.877], [1.218, 6.591, 18.118], [5.537, 1.368, 21.962], [3.743, 8.225, 19.913], [4.212, 8.306, 23.319], [1.902, 3.079, 22.191], [0.001, 8.701, 15.796], [2.725, 8.333, 21.904], [1.614, 10.03, 22.274], [2.732, 1.223, 18.53], [4.264, 1.12, 23.571], [1.368, 10.187, 18.442], [1.436, 9.83, 16.523], [9.634, 8.099, 23.475], [0.382, 6.51, 23.779], [4.969, 9.589, 21.15], [2.803, 4.871, 21.964], [10.232, 6.651, 19.588], [5.79, 1.81, 24.579], [4.33, 4.993, 20.192], [2.397, 10.071, 20.338], [8.66, 3.03, 24.279], [6.938, 6.398, 22.381], [9.926, 4.501, 19.964], [8.048, 0.94, 22.85], [7.974, 4.069, 14.732], [4.332, 5.007, 23.473], [7.152, 6.064, 18.563], [3.688, 4.324, 18.152], [1.292, 1.21, 14.394], [6.902, 0.336, 16.958], [3.489, 3.084, 23.642], [2.664, 6.296, 19.951], [7.638, 7.991, 18.425], [0.682, 4.596, 18.269], [5.561, 6.836, 23.755], [2.742, 1.215, 22.05], [1.696, 6.534, 22.21], [8.79, 0.561, 17.222], [10.465, 6.782, 16.542], [6.021, 4.363, 24.259], [1.702, 10.474, 11.901], [5.01, 0.02, 16.852], [1.968, 8.307, 18.755], [8.961, 8.274, 19.764], [6.85, 2.877, 23.34], [8.021, 1.833, 18.859], [6.655, 4.503, 15.776], [8.398, 10.226, 20.511], [5.254, 9.145, 15.424], [8.885, 5.221, 11.985], [2.476, 2.197, 15.308], [1.688, 10.186, 13.613], [7.786, 6.622, 20.527], [5.029, 6.473, 18.46], [4.157, 5.665, 17.058], [8.682, 1.843, 13.712], [5.017, 5.163, 15.623], [7.458, 5.835, 16.597], [10.4, 1.122, 18.892], [9.49, 2.732, 12.008], [6.565, 2.764, 18.531], [2.006, 7.895, 11.457], [9.27, 2.212, 16.183], [6.145, 4.265, 19.37], [9.079, 2.844, 20.993], [8.816, 0.02, 12.589], [9.233, 1.304, 20.23], [9.825, 4.298, 16.151], [6.584, 2.186, 13.356]]}, "structure_after_r2SCAN": {"cell_angstrom": [10.5, 10.5, 30.0], "elements": "Si Si O O Si O Si O Si Si O O O O O O Si O O Si O O Si O O O O O Si O O O O Si O O Si Si O O Si O Si Si O O Si Si O O O O O O Si O O O O O O O Si O O Si O Si Si O O Si O O O O O O Hf O Hf O O O Hf O O O O O O O Hf O O Hf O O O Hf O Hf Hf Hf Hf O Hf O Hf Hf O Hf O O O O O Hf O O Hf Hf O O Hf Hf O O O O O O O O O Hf Hf O O O Hf O Hf Hf O Ge O O O Ge Ge O O Ge Ce O O O O Ge O O O O O Ge Ce O", "tags": "010100001110000111011110010011111110011000011100010101100011100111101110222111122111211111221222111121221221211221212112212121111211122211211112111111111111111111111111", "positions_angstrom": [[4.026, 0.804, 6.39], [9.139, 3.955, 10.966], [7.85, 9.579, 5.544], [7.91, 6.584, 10.036], [6.425, 9.243, 6.302], [7.815, 1.216, 8.758], [9.622, 6.257, 6.219], [5.628, 2.714, 9.037], [5.098, 7.013, 11.647], [2.884, 2.49, 11.081], [1.504, 5.542, 12.368], [0.784, 2.546, 5.699], [5.471, 4.987, 5.75], [0.204, 5.222, 5.519], [9.85, 6.064, 7.838], [5.552, 7.588, 10.149], [6.967, 2.169, 9.743], [1.944, 9.66, 9.43], [6.724, 6.075, 7.811], [6.454, 6.434, 9.358], [10.23, 4.346, 9.851], [3.574, 3.763, 10.381], [1.525, 4.131, 13.157], [9.876, 7.841, 5.872], [8.093, 5.905, 5.71], [4.746, 7.989, 12.882], [2.8, 4.302, 5.638], [1.184, 4.244, 7.712], [7.932, 6.501, 11.667], [6.48, 1.309, 11.012], [1.554, 6.097, 9.657], [2.236, 1.733, 9.81], [6.404, 3.316, 16.639], [4.727, 4.01, 9.302], [5.698, 5.118, 9.89], [3.598, 0.368, 7.924], [8.024, 10.09, 8.668], [2.189, 6.381, 11.154], [6.423, 6.226, 12.221], [4.524, 2.376, 6.234], [1.084, 0.961, 6.002], [5.212, 10.276, 5.918], [9.383, 9.387, 6.114], [8.846, 9.308, 11.502], [2.766, 3.766, 14.179], [4.044, 1.775, 11.985], [1.238, 4.073, 6.1], [2.177, 0.593, 8.712], [4.113, 4.438, 7.891], [5.554, 10.369, 12.97], [6.049, 7.687, 5.903], [3.77, 6.146, 11.367], [2.629, 0.649, 5.522], [7.954, 9.531, 10.168], [5.579, 1.349, 12.351], [6.734, 9.429, 7.904], [9.28, 9.691, 7.719], [1.032, 0.646, 7.59], [7.831, 3.459, 10.156], [1.671, 2.999, 12.002], [10.283, 9.088, 10.821], [10.432, 10.447, 5.421], [4.257, 4.004, 6.334], [9.025, 10.198, 15.454], [8.563, 4.787, 18.308], [1.356, 9.29, 10.862], [0.208, 4.11, 14.136], [0.467, 5.274, 8.732], [4.724, 9.288, 13.825], [8.439, 7.917, 12.26], [3.213, 9.757, 14.084], [6.55, 6.152, 6.217], [5.465, 10.032, 23.557], [7.93, 8.613, 22.214], [2.915, 10.156, 23.67], [3.9, 1.546, 15.735], [0.564, 8.978, 13.846], [0.113, 1.16, 21.584], [2.124, 3.282, 18.377], [10.438, 10.184, 23.713], [9.766, 1.609, 23.36], [4.863, 7.123, 20.966], [0.156, 8.484, 21.617], [1.032, 3.395, 20.1], [9.534, 4.947, 23.227], [1.49, 2.999, 16.48], [2.641, 6.579, 16.526], [9.915, 9.439, 18.059], [5.346, 1.728, 18.637], [0.193, 5.241, 21.617], [3.026, 6.813, 23.598], [7.955, 4.761, 22.043], [4.03, 1.114, 19.974], [0.53, 3.272, 23.507], [8.399, 6.639, 23.688], [6.686, 10.217, 21.987], [3.556, 3.189, 20.155], [4.378, 9.791, 18.427], [5.434, 4.814, 21.68], [1.192, 6.76, 17.936], [5.494, 1.557, 21.751], [3.706, 8.392, 19.714], [4.17, 8.496, 23.108], [1.86, 3.268, 21.981], [-0.1, 8.849, 15.649], [2.682, 8.522, 21.694], [1.571, 10.219, 22.064], [2.705, 1.393, 18.339], [4.222, 1.309, 23.361], [1.343, 10.356, 18.24], [1.373, 9.95, 16.34], [9.592, 8.288, 23.265], [0.339, 6.699, 23.569], [4.923, 9.711, 21.014], [2.76, 5.061, 21.753], [10.222, 6.825, 19.438], [5.747, 2.0, 24.369], [4.306, 5.158, 19.988], [2.352, 10.25, 20.138], [8.617, 3.219, 24.069], [6.896, 6.588, 22.17], [9.897, 4.681, 19.77], [8.005, 1.129, 22.639], [7.948, 4.209, 14.525], [4.289, 5.196, 23.262], [7.109, 6.276, 18.306], [3.682, 4.472, 17.937], [1.299, 1.318, 14.283], [6.867, 0.567, 16.78], [3.446, 3.273, 23.431], [2.628, 6.449, 19.722], [7.662, 8.172, 18.193], [0.65, 4.77, 18.079], [5.518, 7.025, 23.544], [2.7, 1.404, 21.839], [1.653, 6.723, 22.0], [8.75, 0.747, 17.099], [10.399, 6.93, 16.395], [5.978, 4.552, 24.049], [1.713, 10.54, 11.836], [4.997, 0.171, 16.693], [1.976, 8.479, 18.548], [8.935, 8.438, 19.6], [6.807, 3.066, 23.129], [7.994, 2.052, 18.696], [6.614, 4.673, 15.528], [8.359, 10.414, 20.303], [5.256, 9.222, 15.361], [8.88, 5.237, 11.949], [2.459, 2.331, 15.17], [1.687, 10.276, 13.542], [7.714, 6.824, 20.311], [4.997, 6.659, 18.211], [4.122, 5.816, 16.833], [8.567, 1.854, 13.646], [4.974, 5.324, 15.389], [7.419, 6.002, 16.356], [10.372, 1.305, 18.707], [9.47, 2.745, 11.99], [6.534, 2.968, 18.331], [2.015, 7.953, 11.438], [9.214, 2.36, 16.038], [6.128, 4.475, 19.164], [9.05, 3.03, 20.836], [8.763, 0.029, 12.552], [9.217, 1.492, 20.057], [9.746, 4.469, 15.996], [6.442, 2.226, 13.41]]}, "run_times": ["melt and quench of 2 cells with the learned potential PET-MAD, 64 runs (168 atoms): 2,099 to 6,248 s each on 4 vCPUs (AMD EPYC, Intel Xeon).", "r²SCAN relaxation, 127 runs (168 atoms): 336 to 10,335 s each on 16 vCPUs (AMD EPYC, Intel Xeon).", "HSE06 single point, 4 runs (168 atoms): 605 to 1,280 s each on 16 vCPUs (AMD EPYC, Intel Xeon)."]}